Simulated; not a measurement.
{"formula": "Sr6Mg7H26", "space_group": "C2/m", "property": "surface energy and band edges", "of": {"face": "(5 1 -2)", "termination": "H, with H at 0.09 Å and 2 H at 0.21 Å beneath it as cut"}, "method": {"name": "r²SCAN on a slab", "program": "dft"}, "notes": ["The cut parts a slightly buckled plane of atoms, and a face that ends in the whole plane can have very different values.", "The slab is bare and stoichiometric. A learned potential (PET-OMat) chose its cut and starting positions, from which r²SCAN relaxed it.", "The remaining notes are on the crystal's structure and ground state.", "The measured crystal that matches it was made under high pressure, and may be only metastable at normal pressure.", "The gap in r²SCAN is typically 20 to 30% too narrow, by our tests."], "caution": "Some of these results are doubtful; see the notes after them.", "values": {"surface_energy_J_per_m2": null, "ionisation_energy_eV": null, "electron_affinity_eV": null}, "structure": {"cell": {"a": 18.14, "b": 5.618, "c": 11.55, "beta": 128.45}, "sites": [["Sr", "4i", 0.1443, 0, 0.4064], ["Sr", "4i", 0.1598, 0, 0.9018], ["Sr", "4i", 0.3512, 0, 0.8455], ["Mg", "2a", 0, 0, 0], ["Mg", "4h", 0, 0.2441, 0.5], ["Mg", "4i", 0.2783, 0, 0.2901], ["Mg", "4i", 0.4844, 0, 0.2207], ["H", "4i", 0.0931, 0, 0.5771], ["H", "4i", 0.1291, 0, 0.1684], ["H", "4i", 0.3503, 0, 0.0764], ["H", "4i", 0.3849, 0, 0.6708], ["H", "4i", 0.4122, 0, 0.4231], ["H", "8j", 0.0124, 0.2264, 0.6789], ["H", "8j", 0.0263, 0.2535, 0.9162], ["H", "8j", 0.2452, 0.2588, 0.6193], ["H", "8j", 0.2483, 0.2662, 0.8537]], "relaxed_in": "r²SCAN", "starting_structure": "a measured one, of the deuterated compound, from the Crystallography Open Database", "slab": {"atoms": 156, "thickness_A": 12.2, "surface_cell": {"a": 9.66, "b": 16.11, "gamma": 103.6}}}, "ground_state": {"method": "r²SCAN", "program": "dft", "energy_above_hull_meV_per_atom": 3, "magnetic_order": "none"}, "notes_on_the_results": {"notes": ["More than 3.5 Å below the face, neighbouring atoms move 0.5 Å against each other as the slab relaxes, so it may no longer be a piece of this crystal. So its figures are unreliable, and none is given as a value.", "The cut breaks 13.2 Sr–H (2.44 to 2.85 Å) and 6.6 Mg–H (1.91 to 2.14 Å) bonds per nm², besides 5.3 Sr–H (2.89 to 3.07 Å) contacts, for the two new faces together."], "on_the_method": {"known_error": "None applies, since it gives no value."}}, "run_times": {"this_property": ["The learned potential PET-OMat, first guess at the structure, which DFT may not use (39 atoms): 11 s on 4 vCPUs (AMD EPYC).", "The learned potential PET-OMat, screening and relaxations of candidate slabs, 7 runs: from 11 s (at most 128 atoms) to 15 min (at most 128 atoms, 12 faces) on 16 vCPUs (AMD EPYC), summing to 38 min.", "r²SCAN relaxation in a fixed cell, 7 runs (cell with vacuum): from 36 s (78 atoms, 9 k-points, 5 steps) to 1.7 min (234 atoms, 4 k-points, 4 steps) on 16 vCPUs (AMD EPYC), summing to 7.5 min.", "r²SCAN single point, 14 runs: from 6 s (39 atoms, 48 k-points) to 1.8 min (234 atoms, 6 k-points, cell with vacuum) on 16 vCPUs, summing to 9.4 min.", "r²SCAN single point with band energies, 3 runs (cell with vacuum): from 81 s (117 atoms, 16 k-points, bands at 18 k-points) to 3.6 min (234 atoms, 6 k-points, bands at 14 k-points) on 16 vCPUs (AMD EPYC), summing to 8.2 min.", "r²SCAN single point with band energies, 2 runs (39 atoms, bands at 1 k-point): 10 s (16 k-points) and 14 s (24 k-points) on 4 vCPUs (AMD EPYC).", "HSE06 single point with band energies (39 atoms, 16 k-points, bands at 6 k-points): 27 s on 16 vCPUs (AMD EPYC).", "HSE06 single point, 3 runs (cell with vacuum): from 1.7 min (78 atoms, 9 k-points) to 3.0 min (156 atoms, 2 k-points) on 16 vCPUs, summing to 6.5 min.", "Together these used 19 vCPU-hours.", "These runs were for 4 cuts of its faces together."]}}